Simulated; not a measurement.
{"formula": "Nb3FeB7", "space_group": "Cmcm", "property": "plasma frequency and Fermi velocity", "method": {"name": "r²SCAN", "program": "The DFT code and BoltzTraP2 26.3.1", "known_error": "In our tests on 28 metals, its plasma frequencies missed the measured ones by 13% in the median and were mostly too high, most of all in the magnets Fe and FeSn, at 1.7 and 2.6 times the measured."}, "notes": ["BoltzTraP2 interpolated the bands from 504 irreducible k-points. The sums over the Fermi surface are at 300 K, without spin–orbit coupling. The plasma frequency is Drude's, unscreened. All electrons are taken to have one mean free path λ, which isn't calculated. Correlations that make electrons heavier are left out.", "The remaining notes are on the crystal's structure and ground state.", "r²SCAN puts the magnetic metals Cr, Fe and Co too low in energy beside many of their compounds, so one that has been made can seem unstable, most of all where that element is among its competing phases."], "values": {"plasma_frequency_eV": 3.46, "rms_fermi_velocity_1e5_m_per_s": 4.15, "resistivity_times_mean_free_path_1e-16_ohm_m2": 18.9, "lowest_plasma_frequency_eV": 3.09, "highest_plasma_frequency_eV": 3.95, "resistivity_times_mean_free_path_along_best_axis_1e-16_ohm_m2": 15.6, "resistivity_times_mean_free_path_along_worst_axis_1e-16_ohm_m2": 22.8}, "structure": {"cell": {"a": 3.166, "b": 14.317, "c": 8.772}, "sites": [["Nb", "4c", 0, 0.2479, 0.25], ["Nb", "8f", 0, 0.1067, 0.5542], ["Fe", "4c", 0, 0.0491, 0.25], ["B", "4c", 0, 0.4342, 0.25], ["B", "8f", 0, 0.2728, 0.533], ["B", "8f", 0, 0.3681, 0.6513], ["B", "8f", 0, 0.485, 0.5945]], "relaxed_in": "r²SCAN", "starting_structure": "a calculated one from the Alexandria database"}, "ground_state": {"method": "r²SCAN", "program": "dft", "energy_above_hull_meV_per_atom": 22, "magnetic_order": "none"}, "notes_on_the_results": {"notes": ["The plasma frequency is 3.95 eV along c, 3.29 along a and 3.09 along b, with a root mean square of 3.46. On their own k-mesh, these sums have 0.24 states per eV and atom at the Fermi level.", "The resistivity times λ is 15.6 × 10⁻¹⁶ Ω m² along c, 19.6 along a and 22.8 along b, with a harmonic mean of 18.9."]}, "run_times": {"this_property": ["r²SCAN single point with band energies, 5 runs (22 atoms, 240 k-points): from 12 s (bands at 88 k-points) to 21 s (bands at 504 k-points) on 16 vCPUs (AMD EPYC), summing to 81 s.", "BoltzTraP2, band interpolation and Boltzmann transport, 3 runs (22 atoms, 10 bands): from 4 s (88 irreducible k-points) to 5 s (504 irreducible k-points) on 4 vCPUs (AMD EPYC), summing to 13 s.", "Together these used 22 vCPU-minutes."]}}